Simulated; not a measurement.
{"formula": "SnS", "space_group": "Cmcm", "property": "barrier to an ion's migration", "of": {"ion": "Sn", "charge": 2, "mechanism": "vacancy", "path": "the easiest"}, "method": {"name": "a search for hops in the learned potential PET-MAD, which gave no path to be calculated in r²SCAN+rVV10", "program": "UPET 0.3.1 and ASE 3.30", "known_error": "For doubly charged ions in crystals without moments we have compared only four barriers with measurements, which plain r²SCAN missed by 0.1 to 0.3 eV, three of them too low."}, "notes": ["Within one search, any second potential only recalculates the energies, with no atom moved, and its figures aren't given here.", "The values leave out spin–orbit coupling.", "The remaining notes are on the crystal's structure and ground state.", "A real form can lie above another if it is made at high pressure or temperature. DFT can also misrank two forms, as r²SCAN puts rutile above anatase, and hcp Co above bcc."], "caution": "The crystal's structure or ground state is in some doubt; see the notes after the results.", "structure": {"cell": {"a": 4.062, "b": 11.565, "c": 4.063}, "sites": [["Sn", "4c", 0, 0.1251, 0.25], ["S", "4c", 0, 0.3476, 0.25]], "relaxed_in": "r²SCAN+rVV10", "starting_structure": "a calculated one from the Materials Project"}, "values": {"barrier_eV": null}, "ground_state": {"method": "r²SCAN+rVV10", "program": "dft", "energy_above_hull_meV_per_atom": 23, "magnetic_order": "none"}, "notes_on_the_results": {"notes": ["No barrier is given, since the perfect crystal is unstable in the learned potential PET-MAD: relaxed from small random shifts, its atoms end up to 0.2 Å from their sites, and its energy falls by 12 meV per atom, which is too far for the search to follow hops between those sites. That rests on structures that the potential relaxed and DFT didn't.", "The remaining notes are on the crystal's structure and ground state.", "The crystal lies 23 meV per atom above another structure of this formula, a measured one (COD 8104281) in space group Pnma.", "In r²SCAN+rVV10, a gap as narrow as this crystal's is often half the real one, or less."]}, "run_times": {"this_property": ["The learned potential PET-MAD, relaxations and nudged elastic bands for a vacancy's hops, unfinished (47 atoms): 24 s on 16 vCPUs (Intel Xeon)."]}}